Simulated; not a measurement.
{"formula": "AgIn4Ga", "space_group": "I4/mcm", "property": "orbital make-up of the electronic states", "method": {"name": "r²SCAN, with Löwdin's projections of the states", "program": "our DFT code", "known_error": "In our tests on 61 crystals, our DFT code and VASP agreed within 0.05 eV on a centre and 1 point on a share nine times in ten, but another choice of orbitals often changes a share by 10 to 60% of itself, and typically moves a centre by 0.1 eV, or by 0.3 for an early metal's d and 0.7 for a metal's p."}, "notes": ["Our DFT code projects the states on free atoms' orbitals, made orthogonal by Löwdin's method, and our own script averages over energy, so counts and shares are approximate.", "A shell's centre is the mean energy of the middle 80% of its filled states, over all its element's atoms, and its marks are the means around their 10% and 90% points. Its count includes its share of the bonds, so a formally empty shell has one too.", "Energies are from the Fermi level, and states are counted down to −12 eV, or −17 for In 5s, In 5p, Ga 4s and Ga 4p. A shell may have gaps between its marks, so its centre is a mean and needn't be a level. Weight in a distant band can pull a mark far out, and the centre too.", "Densities of states are of both spins, and are converged to about 5%, except beside narrow peaks and in dips. Those at the Fermi level are averaged over about 0.1 eV, so beside a steep edge they take in its tail.", "The rest of the states lies in shells that aren't named, such as most elements' outer s, or in no orbital, as between the atoms. Most metals' empty p shells aren't projected on, so their neighbours' counts and shares take in part of that weight.", "These states are calculated without spin–orbit coupling, which would split In 5p."], "values": {"filled_shells": {"Ag 4d": {"electrons_per_atom": 9.8, "centre_eV": -5.3, "lower_mark_eV": -6.0, "upper_mark_eV": -4.2}, "In 5s": {"electrons_per_atom": 1.3, "centre_eV": -4.85, "lower_mark_eV": -8.6, "upper_mark_eV": -1.1}, "In 5p": {"electrons_per_atom": 1.8, "centre_eV": -3.6, "lower_mark_eV": -8.1, "upper_mark_eV": -0.6}, "Ga 4s": {"electrons_per_atom": 1.2, "centre_eV": -6.11, "lower_mark_eV": -9.6, "upper_mark_eV": -1.4}, "Ga 4p": {"electrons_per_atom": 2.2, "centre_eV": -3.98, "lower_mark_eV": -7.7, "upper_mark_eV": -0.8}}, "states_at_the_fermi_level_per_eV_per_atom": 0.37, "mean_states_per_eV_per_atom_in_ranges_from_the_fermi_level": {"−1.5 to 0 eV": 0.37, "−0.3 to 0 eV": 0.38, "0 to 0.3 eV": 0.39, "0 to 1.5 eV": 0.41}, "shares_at_the_fermi_level_percent": {"In 5p": 50, "In 5s": 24, "Ga 4p": 11, "Ga 4s": 5, "Ag 4d": 3, "the rest": 7}, "states_at_the_fermi_level_per_eV_per_atom_of_its_element": {"Ag 4d": 0.059, "In 5s": 0.14, "In 5p": 0.28, "Ga 4s": 0.11, "Ga 4p": 0.25}}, "structure": {"cell": {"a": 6.888, "c": 11.884}, "sites": [["Ag", "4c", 0, 0, 0], ["In", "16l", 0.1556, 0.6556, 0.1312], ["Ga", "4a", 0, 0, 0.25]], "relaxed_in": "r²SCAN", "starting_structure": "a calculated one from the Alexandria database"}, "ground_state": {"method": "r²SCAN", "program": "our DFT code", "energy_above_hull_meV_per_atom": 59, "magnetic_order": "none"}, "notes_on_the_results": {"notes": ["Within 1.5 eV of the Fermi level the density of states, per eV and atom and averaged over about 0.1 eV, is highest (0.47) at +0.40 eV. Within 1.5 eV of the Fermi level it is lowest (0.31) at −0.40 eV."]}, "run_times": {"this_property": ["Our DFT code, r²SCAN single point with density of states (12 atoms, 6×6×6 k-mesh, 11×11×11 k-mesh for the density of states): 19 s on 16 vCPUs (AMD EPYC)."]}}